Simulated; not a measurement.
{"formula": "BaAg2In2", "space_group": "Pnma", "property": "electric field gradients and quadrupole couplings", "method": {"name": "r²SCAN", "program": "dft", "known_error": "In our tests on 74 crystals, 83 quadrupole couplings of various elements lay typically 10% from the measured ones, and within 25% four times in five, though small ones can be far off."}, "notes": ["The gradients are for atoms at rest. Vzz is the tensor's principal value of largest size. A coupling is the size of eQVzz/h, for the isotope's tabulated quadrupole moment Q (Stone, IAEA, INDC(NDS)-0833, 2021). A site's number counts its element's sites in the structure's order.", "Spin–orbit coupling is left out, which can move the gradients at and beside In. In our tests it moved some heavy elements' by next to nothing, and Bi's in Bi₂Se₃ by over half."], "caution": "Some of these results are doubtful; see the notes after them.", "values": {"sites": {"Ba": {"Vzz_1e21_V_per_m2": -1.96, "asymmetry": 0.33, "isotope": "137Ba", "quadrupole_coupling_size_MHz": 11.2, "highest_NQR_line_MHz": 5.69}, "Ag1": {"Vzz_1e21_V_per_m2": 13.2, "asymmetry": 0.11}, "Ag2": {"Vzz_1e21_V_per_m2": -1.91, "asymmetry": 0.04}, "In1": {"Vzz_1e21_V_per_m2": -6.42, "asymmetry": 0.02, "Vzz_axis": "at 52° to its shortest bond (to Ag)", "isotope": "115In", "quadrupole_coupling_size_MHz": 120, "highest_NQR_line_MHz": 20.0}, "In2": {"Vzz_1e21_V_per_m2": -7.76, "asymmetry": 0.3, "Vzz_axis": "at 13° to its shortest bond (to Ag)", "isotope": "115In", "quadrupole_coupling_size_MHz": 145, "highest_NQR_line_MHz": 24.0}}}, "structure": {"cell": {"a": 8.9, "b": 4.782, "c": 12.605}, "sites": [["Ba", "4c", 0.2203, 0.25, 0.168], ["Ag", "4c", 0.4145, 0.25, 0.4811], ["Ag", "4c", 0.4746, 0.25, 0.8368], ["In", "4c", 0.1045, 0.25, 0.4518], ["In", "4c", 0.1444, 0.25, 0.8601]], "relaxed_in": "r²SCAN", "starting_structure": "a guess, made by putting other elements into another crystal's structure, and relaxing or resizing it with learned potentials"}, "ground_state": {"method": "r²SCAN", "program": "dft", "energy_above_hull_meV_per_atom": 30, "magnetic_order": "none"}, "notes_on_the_results": {"notes": ["At In1, a coarser mesh of k-points changes the gradient by 6%.", "At In2, a coarser mesh of k-points changes the gradient by 6%.", "By Löwdin's projections, In1's p orbital along the axis of Vzz holds 0.84 electrons, and the two across it 0.70 each on average; In2's p orbital along the axis of Vzz holds 0.88 electrons, and the two across it 0.73 each on average. These counts move charge from anions to cations, so they compare only between sites with like neighbours, and to about 0.03 electron. In our tests an imbalance of under 0.2 electron followed the gradient poorly.", "At Ba, Ag1 and Ag2, a coarser mesh of k-points may change the gradient by up to a quarter, or by 0.04 × 10²¹ V/m² where it is small."]}, "run_times": {"this_property": ["r²SCAN single point with electric field gradients, 2 runs (20 atoms): 34 s (168 k-points) and 99 s (455 k-points) on 16 vCPUs (Intel Xeon).", "r²SCAN single point (20 atoms, 168 k-points): 25 s on 16 vCPUs (AMD EPYC).", "Together these used 42 vCPU-minutes."]}}